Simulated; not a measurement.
{"formula": "YMg5Rh", "space_group": "Cmcm", "property": "surface energy and work function", "of": {"face": "(0 0 1)", "termination": "half a plane of Mg, with Mg at 1.08 Å and Mg at 2.03 Å beneath it as cut"}, "method": {"name": "r²SCAN on a slab", "program": "dft", "known_error": "In our r²SCAN tests, work functions were 0.2 eV too low on average and up to 0.7 (37 faces of 16 crystals), and five elements' mean surface energies within 21% of measurement; compounds' are untested."}, "notes": ["The surface stress is rough: in our test on one face of a metal, it went from 0.8 to 1.9 N/m with the mesh and the thickness.", "The cut leaves half of one plane on each side, and a face that ends in a whole plane can have very different values.", "The cut breaks 42.0 Mg–Mg (3.11 to 3.28 Å) and 4.7 Y–Mg (3.73 Å) bonds per nm², for the two new faces together.", "The slab is bare and stoichiometric. A learned potential (PET-OMat) chose its cut and starting positions, from which r²SCAN relaxed it. A reconstruction may have been missed, and no other thickness was tried."], "structure": {"cell": {"a": 4.267, "b": 10.046, "c": 14.2}, "sites": [["Y", "4c", 0, 0.1132, 0.25], ["Mg", "4a", 0, 0, 0], ["Mg", "8f", 0, 0.2953, 0.5758], ["Mg", "8f", 0, 0.4002, 0.1432], ["Rh", "4c", 0, 0.8197, 0.25]], "relaxed_in": "r²SCAN", "starting_structure": "a guess, made by putting other elements into another crystal's structure, and relaxing or resizing it with learned potentials", "slab": {"atoms": 28, "thickness_A": 14.2, "surface_cell": {"a": 5.46, "b": 8.14, "gamma": 74.9}}}, "values": {"surface_energy_J_per_m2": 0.96, "work_function_eV": 3.62, "tensile_surface_stress_averaged_over_directions_N_per_m": 0.6, "outer_atoms_move_out_from_slab_middle_A": {"Mg": -0.25}}, "ground_state": {"method": "r²SCAN", "program": "dft", "energy_above_hull_meV_per_atom": 0, "magnetic_order": "none"}, "notes_on_the_results": {"notes": ["Another cut of this face gives 0.96 J/m², as the mean of its two sides."]}, "run_times": {"this_property": ["The learned potential PET-OMat, first guess at the structure, which DFT may not use (14 atoms): 11 s on 4 vCPUs (Intel Xeon).", "The learned potential PET-OMat, screening and relaxations of candidate slabs, 3 runs (at most 112 atoms): from 35 s (1 face) to 6.5 min (13 faces) on 16 vCPUs, summing to 7.7 min.", "r²SCAN relaxation in a fixed cell, 5 runs (cell with vacuum): from 16 s (14 atoms, 81 k-points, 4 steps) to 63 s (84 atoms, 12 k-points, 5 steps) on 16 vCPUs, summing to 3.5 min.", "r²SCAN single point, 9 runs: from 13 s (14 atoms, 676 k-points) to 70 s (84 atoms, 24 k-points, cell with vacuum) on 16 vCPUs, summing to 5.5 min.", "Together these used 4.5 vCPU-hours.", "These runs were for 5 cuts of its faces together."]}}